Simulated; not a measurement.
{"formula": "CaYb2O4", "space_group": "Pnma", "property": "a calculation that gave no result", "of": {"calculation": "the dielectric response"}, "method": {"name": "the dielectric response, for the crystal as relaxed in r²SCAN", "program": "dft"}, "notes": ["Perturbation theory here doesn't take r²SCAN with spin. So this calculation moves atoms for the vibrations and the Born charges, and takes the electronic permittivity from HSE06, or failing that from PBEsol. It also repeats the whole in PBEsol, for comparison.", "The remaining notes are on the crystal's structure and ground state.", "r²SCAN binds trivalent Yb too weakly, by about 0.6 eV for each Yb atom beyond its usual error, and divalent YbCl₂ by 0.4, in our tests against measurement. It also puts Yb's filled 4f levels too high, which narrows the gap of a compound of divalent Yb or closes it.", "Beside the open 4f shell of trivalent Ce, Eu or Yb, the gap in r²SCAN usually opens at the 4f levels, and was 4 to 8 times too narrow in our tests on five oxides.", "With spin–orbit coupling a gap in r²SCAN is usually too narrow, so it needn't be nearer the real one than the gap without.", "r²SCAN can choose the wrong magnetic order, or give one to a crystal that really has none."], "caution": "The crystal's structure or ground state is in some doubt; see the notes after the results.", "structure": {"cell": {"a": 9.685, "b": 3.311, "c": 11.54}, "sites": [["Ca", "4c", 0.2458, 0.25, 0.1474], ["Yb", "4c", 0.082, 0.25, 0.3878], ["Yb", "4c", 0.0749, 0.25, 0.8886], ["O", "4c", 0.0753, 0.25, 0.5815], ["O", "4c", 0.2835, 0.25, 0.816], ["O", "4c", 0.3648, 0.25, 0.518], ["O", "4c", 0.5011, 0.25, 0.2891]], "relaxed_in": "r²SCAN", "starting_structure": "a measured one from the Crystallography Open Database"}, "ground_state": {"method": "r²SCAN", "program": "dft", "energy_above_hull_meV_per_atom": 40, "magnetic_order": "ferromagnetic", "kind_of_order_is_decided_in_this_method": false}, "notes_on_the_results": {"notes": ["The electrons did not reach self-consistency.", "The remaining notes are on the crystal's structure and ground state.", "The magnetic order is undecided, since the lowest states are too close to rank with confidence.", "The ground state's band edges weren't searched for again with spin–orbit coupling, so its gap with that may be too wide."]}, "run_times": {"this_calculation": ["r²SCAN finite-difference Γ-point phonons with their ground state, with its SCF unconverged (28 atoms, 108 k-points, spin-polarised): 6.8 min on 16 vCPUs (Intel Xeon).", "r²SCAN single point with Berry-phase polarisation, with its SCF unconverged, 9 runs (28 atoms, 176 k-points, spin-polarised): 12 to 39 min each on 16 vCPUs (Intel Xeon), summing to 3.8 h.", "r²SCAN single point with Berry-phase polarisation, 3 runs (28 atoms, 176 k-points, spin-polarised): 11 to 32 min each on 16 vCPUs (Intel Xeon), summing to 70 min.", "Together these used 81 vCPU-hours."]}}